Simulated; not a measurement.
{"material": "amorphous SiO₂/largely crystalline HfO₂ with an oxide layer of 75% Eu and 25% Pr", "family": "dipole layers between amorphous silica and largely crystalline hafnia", "design": {"dopant": "Eu", "codopant": "Pr", "share": 25}, "added_cations_1e14_per_cm2": {"Eu": 5.44, "Pr": 1.81}, "method": "Learned potentials made this structure. NEP89 quenched the two films, and PET-MAD relaxed them, and then, with every mass set to 25 u, melted the middle of the stack at 5000 K, held it at 3200 K for 4.5 ps, cooled it to 1400 K in 9 ps and then to 100 K, and relaxed it. r²SCAN in VASP at 420 eV (PAW, Γ point, dipole correction) then relaxed it for up to 12 steps, towards 0.12 eV/Å. Atoms tagged 0 stayed where the potentials put them, and those tagged 2 moved as one body. A threshold shift is the vacuum step of a blank, which is the same stack with a layer of HfO₂, less this stack's. The learned potential is poor for open 4f shells, so it melted Y in place of Eu, and only the DFT relaxation tells the two apart. There Eu is trivalent, with its 4f electrons held in the core, so their levels are left out of the gap. The learned potential is poor for open 4f shells, so it melted La in place of Pr, and only the DFT relaxation tells the two apart. There Pr is trivalent, with its 4f electrons held in the core, so their levels are left out of the gap. Our DFT code has no PAW file of Eu, Gd or Yb with 4f in the core, so VASP calculated these cells. The undoped ones are our DFT code's.", "check_against_measurements": "This method missed its check: for six elements, differences between mean shifts were 0.32 V off, where 0.25 was allowed and predicting no change gives 0.44. That supports a large change's direction, and not its size. The other quantities are unchecked. No measured shift was compared for Eu. No measured shift was compared for Pr.", "limits": "There is no silicon channel, gate metal or fixed charge, and the layer was put at the interface by hand. The potentials have no explicit long-range electrostatics. PET-MAD's energies favour large dipoles more than r²SCAN's do, so it probably exaggerates differences between layers. The slab's free faces can set its gap. The melt's height is fixed by an assumed volume for each oxide, which the added thickness mostly repeats.", "note": "This is one small glass. Its step scatters from glass to glass by 0.6 to 1.2 V, depending on the layer, so only the mean of many is a prediction. A state's shares are of its weight inside VASP's PAW spheres, and another division would give other shares.", "caution": "Some of these results are doubtful; see the notes after them.", "zero_of_the_shifts": "The blank only adds HfO₂ to HfO₂, which should shift nothing, yet its vacuum step lies 0.26 ± 0.05 V from that of the stack with no layer, for an unknown cause. So the zero of these shifts is unsure by about that much, and those from the blank were mostly more negative than the measured ones.", "threshold_shift_of_all_cells_V": {"mean": -0.383, "standard_error": 0.066, "cells": 128, "mean_from_the_stack_with_no_layer": -0.118}, "r2SCAN": {"vacuum_step_hafnia_less_silica_eV": -1.202, "slab_gap_eV": 4.107, "highest_filled_state_shares": {"O": 0.9, "Si": 0.0, "Hf": 0.01, "Pr": 0.07, "Eu": 0.01}, "lowest_empty_state_shares": {"O": 0.14, "Si": 0.0, "Hf": 0.86, "Pr": 0.0, "Eu": 0.0}, "threshold_shift_V": -0.318, "largest_force_left_eV_per_angstrom": 0.317, "dopants": {"Eu": {"effective_coordination_number": 5.44, "oxygen_bond_angstrom": 2.314, "share_of_its_oxygens_on_Si": 0.35, "share_of_its_oxygens_on_Hf": 0.73}, "Pr": {"effective_coordination_number": 4.02, "oxygen_bond_angstrom": 2.323, "share_of_its_oxygens_on_Si": 0.56, "share_of_its_oxygens_on_Hf": 0.56}}, "Si_O_Si_bridges": 42, "oxygens_on_one_Si": 12, "O_O_bonds": 0}, "structure_from_the_learned_potentials": {"cell_angstrom": [10.5, 10.5, 30.0], "elements": "O Si O Si O O O Si O O Si Si O O Si Si O Si O Si O O O O O O Si O O Si Si O Si O O O O O O O O O Si O Si Si Si Si O O O O O O O O Si Si O O O O Si Si O O Si O O O O Si O O Hf O Hf O O O O O O O Hf Hf O Hf O O O O O O O O O O O Hf O Hf O O O Hf Hf O Hf O Hf O O O O Hf O O O O O Hf Hf Hf O Hf O Hf O O O O O Hf Hf O Hf Hf Hf O Hf O Hf O Pr Eu O Eu O O Eu O O Eu O Eu O O Pr Eu O O O O", "tags": "10011010111001110001011000111001110010000001100101111000100010110011111012112111111111122212211122222221211122212221212122211111222121122221112211111111111111111111", "positions_angstrom": [[6.065, 1.322, 12.446], [8.084, 5.656, 6.867], [2.458, 1.23, 8.063], [3.386, 1.524, 17.212], [4.009, 6.072, 10.19], [4.621, 7.228, 5.772], [2.564, 3.094, 10.076], [8.967, 0.831, 7.451], [3.765, 7.276, 12.519], [5.344, 8.375, 10.768], [3.114, 3.392, 11.545], [7.81, 8.662, 7.068], [7.625, 8.585, 8.702], [8.465, 7.286, 10.792], [3.012, 6.313, 11.465], [6.45, 9.109, 9.815], [8.011, 5.58, 8.495], [2.859, 3.557, 6.034], [8.404, 7.239, 6.54], [8.598, 8.741, 11.524], [5.014, 1.647, 7.51], [8.436, 8.746, 13.133], [7.215, 3.514, 11.454], [6.356, 9.006, 6.436], [0.539, 3.223, 8.232], [4.599, 8.04, 8.235], [5.968, 2.539, 11.45], [9.23, 4.876, 10.894], [9.083, 0.8, 14.233], [5.016, 5.669, 6.186], [3.93, 6.607, 8.662], [7.422, 9.727, 10.973], [1.222, 7.396, 9.456], [2.548, 4.846, 12.025], [9.648, 1.973, 6.503], [4.716, 5.544, 7.764], [1.301, 0.666, 10.732], [10.43, 6.488, 9.219], [6.643, 5.344, 6.102], [5.637, 10.237, 9.025], [2.336, 6.854, 8.419], [2.965, 3.714, 7.646], [6.07, 1.26, 8.657], [9.237, 3.158, 13.038], [4.501, 8.722, 12.163], [10.417, 3.417, 6.713], [4.815, 8.59, 6.706], [2.178, 0.495, 12.127], [9.85, 0.458, 8.746], [9.921, 9.57, 11.165], [2.004, 1.802, 16.482], [2.622, 2.108, 12.435], [1.706, 7.117, 10.976], [3.967, 4.629, 5.439], [7.546, 1.38, 8.009], [0.984, 8.976, 9.311], [8.795, 2.378, 14.434], [3.644, 0.997, 6.921], [3.87, 9.921, 6.491], [9.304, 4.615, 6.482], [4.696, 3.508, 11.849], [1.226, 3.705, 5.73], [8.977, 6.053, 9.8], [8.401, 4.295, 12.181], [8.76, 9.914, 6.664], [3.258, 1.998, 5.674], [0.23, 10.243, 9.928], [3.397, 9.929, 11.863], [5.767, 2.189, 9.899], [5.444, 9.071, 13.39], [1.123, 9.065, 16.579], [2.073, 2.758, 8.598], [1.43, 5.513, 20.512], [3.237, 9.108, 22.739], [6.952, 5.764, 17.334], [10.035, 10.23, 18.964], [1.484, 7.994, 23.025], [3.162, 4.335, 14.752], [8.526, 7.623, 20.888], [4.983, 2.612, 20.921], [6.42, 10.305, 16.902], [0.258, 7.623, 18.624], [7.173, 2.373, 14.828], [9.514, 5.189, 19.163], [3.294, 1.249, 20.454], [3.043, 6.832, 20.42], [6.187, 2.071, 18.774], [10.235, 0.081, 24.127], [8.484, 4.179, 24.554], [4.982, 4.178, 24.561], [3.142, 8.04, 18.79], [8.486, 1.373, 24.502], [1.487, 9.433, 24.551], [4.981, 7.669, 20.84], [5.197, 4.624, 17.268], [1.432, 7.98, 20.934], [10.234, 9.109, 22.738], [8.483, 9.431, 24.553], [4.984, 6.622, 24.504], [3.236, 5.328, 24.13], [10.232, 1.332, 22.543], [3.237, 0.078, 24.13], [1.482, 6.623, 24.496], [7.206, 9.967, 19.456], [1.48, 1.374, 24.5], [10.376, 1.315, 20.237], [10.284, 6.628, 20.299], [8.492, 1.962, 20.798], [6.735, 0.079, 24.13], [3.237, 3.859, 22.739], [8.483, 2.743, 23.028], [3.419, 2.473, 18.66], [6.731, 3.86, 22.74], [3.236, 1.332, 22.548], [4.985, 9.43, 24.557], [9.548, 3.897, 17.489], [6.729, 6.582, 22.548], [10.484, 2.62, 18.761], [6.732, 9.11, 22.738], [6.634, 5.093, 19.623], [10.234, 6.581, 22.543], [8.483, 7.994, 23.027], [6.733, 5.328, 24.132], [1.472, 9.267, 18.518], [0.927, 4.708, 17.102], [8.387, 9.879, 17.724], [6.634, 7.49, 18.437], [6.714, 1.847, 16.84], [1.487, 4.181, 24.553], [3.236, 6.582, 22.546], [4.988, 1.373, 24.506], [9.729, 3.133, 15.526], [8.486, 6.62, 24.497], [5.15, 3.858, 19.116], [6.762, 6.887, 20.386], [10.236, 3.857, 22.738], [4.984, 7.992, 23.028], [1.486, 2.743, 23.026], [10.236, 5.329, 24.126], [8.886, 5.885, 16.572], [6.658, 1.088, 20.454], [8.746, 8.827, 16.082], [4.984, 2.742, 23.03], [6.733, 1.334, 22.546], [5.236, 4.383, 14.769], [0.409, 6.807, 16.572], [1.56, 2.545, 20.888], [10.492, 9.509, 14.694], [1.39, 0.191, 13.474], [3.703, 5.099, 19.611], [6.952, 10.481, 13.782], [7.814, 5.353, 13.221], [7.559, 3.762, 17.248], [8.294, 6.965, 14.575], [3.391, 0.042, 17.894], [1.728, 3.996, 19.076], [1.709, 0.144, 20.08], [8.587, 1.235, 17.195], [1.513, 2.97, 14.673], [5.123, 9.26, 18.542], [6.367, 6.319, 15.563], [10.473, 7.315, 14.552], [4.674, 1.953, 16.317], [4.825, 10.5, 20.378]]}, "structure_after_r2SCAN": {"cell_angstrom": [10.5, 10.5, 30.0], "elements": "O Si O Si O O O Si O O Si Si O O Si Si O Si O Si O O O O O O Si O O Si Si O Si O O O O O O O O O Si O Si Si Si Si O O O O O O O O Si Si O O O O Si Si O O Si O O O O Si O O Hf O Hf O O O O O O O Hf Hf O Hf O O O O O O O O O O O Hf O Hf O O O Hf Hf O Hf O Hf O O O O Hf O O O O O Hf Hf Hf O Hf O Hf O O O O O Hf Hf O Hf Hf Hf O Hf O Hf O Pr Eu O Eu O O Eu O O Eu O Eu O O Pr Eu O O O O", "tags": "10011010111001110001011000111001110010000001100101111000100010110011111012112111111111122212211122222221211122212221212122211111222121122221112211111111111111111111", "positions_angstrom": [[6.091, 1.535, 12.69], [8.084, 5.656, 6.867], [2.458, 1.23, 8.063], [4.02, 1.19, 17.052], [4.016, 6.106, 10.196], [4.621, 7.228, 5.772], [2.598, 3.159, 10.045], [8.967, 0.831, 7.451], [3.746, 7.359, 12.497], [5.424, 8.327, 10.757], [3.274, 3.475, 11.464], [7.81, 8.662, 7.068], [7.625, 8.585, 8.702], [8.464, 7.287, 10.777], [3.022, 6.346, 11.479], [6.478, 9.123, 9.809], [8.011, 5.58, 8.495], [2.859, 3.557, 6.034], [8.404, 7.239, 6.54], [8.594, 8.742, 11.532], [5.014, 1.647, 7.51], [8.426, 8.626, 13.13], [7.437, 3.271, 11.274], [6.356, 9.006, 6.436], [0.539, 3.223, 8.232], [4.599, 8.04, 8.235], [6.047, 2.529, 11.457], [9.301, 4.877, 10.851], [9.304, 0.57, 14.0], [5.016, 5.669, 6.186], [3.93, 6.607, 8.662], [7.447, 9.762, 10.965], [1.22, 7.394, 9.455], [2.625, 4.857, 12.022], [9.648, 1.973, 6.503], [4.716, 5.544, 7.764], [1.317, 0.7, 10.701], [10.43, 6.488, 9.219], [6.643, 5.344, 6.102], [5.637, 10.237, 9.025], [2.336, 6.854, 8.419], [2.965, 3.714, 7.646], [6.07, 1.26, 8.657], [9.507, 3.029, 12.843], [4.54, 8.75, 12.096], [10.417, 3.417, 6.713], [4.815, 8.59, 6.706], [2.334, 0.554, 11.999], [9.85, 0.458, 8.746], [9.942, 9.554, 11.182], [2.618, 1.568, 16.427], [2.888, 2.118, 12.288], [1.692, 7.106, 10.976], [3.967, 4.629, 5.439], [7.546, 1.38, 8.009], [0.984, 8.976, 9.311], [9.237, 2.167, 14.221], [3.644, 0.997, 6.921], [3.87, 9.921, 6.491], [9.304, 4.615, 6.482], [4.869, 3.653, 11.694], [1.226, 3.705, 5.73], [8.981, 6.057, 9.79], [8.554, 4.103, 12.063], [8.76, 9.914, 6.664], [3.258, 1.998, 5.674], [0.234, 10.247, 9.934], [3.49, 9.957, 11.647], [5.719, 2.07, 9.961], [5.416, 9.149, 13.354], [1.655, 8.83, 16.37], [2.073, 2.758, 8.598], [2.165, 5.198, 20.387], [3.912, 8.765, 22.562], [7.601, 5.371, 17.251], [10.671, 9.937, 18.768], [2.16, 7.65, 22.847], [3.724, 4.234, 14.571], [9.217, 7.236, 20.707], [5.625, 2.283, 20.78], [7.078, 10.129, 16.652], [0.971, 7.299, 18.456], [7.686, 2.335, 14.803], [10.427, 4.803, 18.93], [3.923, 0.907, 20.293], [3.728, 6.527, 20.238], [6.828, 1.716, 18.694], [10.91, -0.262, 23.95], [9.159, 3.835, 24.376], [5.658, 3.834, 24.383], [3.755, 7.73, 18.619], [9.162, 1.029, 24.325], [2.162, 9.089, 24.374], [5.648, 7.356, 20.684], [6.014, 3.901, 17.095], [2.104, 7.635, 20.782], [10.909, 8.765, 22.561], [9.158, 9.087, 24.376], [5.659, 6.278, 24.326], [3.911, 4.985, 23.952], [10.907, 0.988, 22.365], [3.912, -0.266, 23.953], [2.157, 6.279, 24.319], [7.855, 9.622, 19.268], [2.156, 1.03, 24.322], [11.056, 0.973, 20.077], [11.006, 6.288, 20.119], [9.156, 1.582, 20.622], [7.41, -0.264, 23.952], [3.912, 3.515, 22.561], [9.158, 2.399, 22.85], [4.128, 2.114, 18.517], [7.406, 3.516, 22.562], [3.912, 0.988, 22.37], [5.66, 9.086, 24.379], [10.252, 3.439, 17.276], [7.404, 6.239, 22.37], [11.175, 2.207, 18.566], [7.407, 8.767, 22.56], [7.285, 4.766, 19.511], [10.909, 6.237, 22.366], [9.158, 7.65, 22.85], [7.408, 4.984, 23.954], [2.097, 8.978, 18.285], [1.538, 4.343, 16.746], [9.004, 9.703, 17.554], [7.291, 7.112, 18.298], [7.295, 1.75, 16.774], [2.162, 3.837, 24.376], [3.911, 6.238, 22.368], [5.663, 1.029, 24.328], [10.305, 2.807, 15.27], [9.161, 6.276, 24.32], [5.802, 3.507, 19.062], [7.424, 6.572, 20.227], [10.911, 3.513, 22.561], [5.66, 7.648, 22.851], [2.161, 2.399, 22.848], [10.911, 4.985, 23.949], [9.406, 5.53, 16.369], [7.317, 0.709, 20.312], [9.345, 8.491, 16.066], [5.659, 2.398, 22.853], [7.408, 0.99, 22.368], [5.837, 4.128, 14.582], [0.912, 6.532, 16.325], [2.226, 2.205, 20.718], [10.892, 9.316, 14.504], [1.68, 0.301, 13.43], [4.398, 4.856, 19.304], [6.975, 10.453, 13.986], [7.858, 5.054, 13.161], [8.321, 3.448, 17.391], [8.629, 6.752, 14.433], [3.964, -0.307, 17.695], [2.367, 3.715, 18.837], [2.352, -0.198, 19.906], [9.196, 1.063, 17.002], [2.125, 2.788, 14.656], [5.746, 8.906, 18.315], [6.806, 6.032, 15.604], [10.835, 7.112, 14.267], [5.294, 1.496, 16.09], [5.472, 10.188, 20.185]]}, "notes_on_the_results": {"known_limit": "Where our DFT code holds a lanthanide's 4f shell in the core, it uses pslibrary's PAW files with an added f projector. That projector was set by agreement with VASP, so a repeat in VASP isn't wholly independent. "}, "run_times": ["melt and quench of 2 cells with the learned potential PET-MAD, 64 runs (164 atoms): 2,054 to 5,279 s each on 4 vCPUs (AMD EPYC, Intel Xeon).", "r²SCAN relaxation in VASP, 128 runs (164 atoms): 1,186 to 5,922 s each on 16 vCPUs (AMD EPYC, Intel Xeon).", "HSE06 single point in VASP, 4 runs (164 atoms): 1,214 to 2,394 s each on 16 vCPUs (AMD EPYC)."]}